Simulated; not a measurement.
{"formula": "Fe2CoAl", "space_group": "P4mm", "property": "Bader charges", "method": {"name": "r²SCAN, with Bader's analysis of the density", "program": "our DFT code", "known_error": "In our tests on over 100 crystals, our DFT code's and VASP's mean charges of an element differed by 0.01 e in the median, and by about 0.3 e at most, in perchlorates, where our DFT code's match a calculation with all the electrons."}, "notes": ["Sites are numbered by element in the order of the structure's list, and are given only where an element's atoms differ by 0.05 e or more.", "A Bader charge is not an oxidation state: in a salt it's usually smaller, and in an alloy it also counts how the atoms share the space.", "Our own script averages the atoms' charges, and gives any maximum of the density on a bond between two like atoms of a non-metal or metalloid to those atoms.", "Electrons between the atoms, as in an electride, count as an atom's unless the density has a maximum there.", "The remaining notes are on the crystal's structure and ground state.", "r²SCAN puts the magnetic metals Cr, Fe and Co too low in energy beside many of their compounds, so one that has been made can seem unstable, most of all where that element is among its competing phases.", "r²SCAN can give a metal moments that are too large, or that the real one lacks, and can choose the wrong order."], "caution": "The crystal's structure or ground state is in some doubt; see the notes after the results.", "structure": {"cell": {"a": 2.9, "c": 5.615}, "sites": [["Fe", "1a", 0, 0, 0], ["Fe", "1b", 0.5, 0.5, 0.2456], ["Co", "1a", 0, 0, 0.4828], ["Al", "1b", 0.5, 0.5, 0.7376]], "relaxed_in": "r²SCAN", "starting_structure": "a calculated one from the Alexandria database"}, "values": {"mean_charges_e": {"Fe": -0.29, "Co": -1.02, "Al": 1.6}, "charges_of_unlike_sites_e": {"Fe1": -0.74, "Fe2": 0.15}, "mean_basin_volumes_Å3": {"Fe": 12.8, "Co": 14.8, "Al": 6.8}}, "ground_state": {"method": "r²SCAN", "program": "our DFT code", "energy_above_hull_meV_per_atom": 83, "magnetic_order": "antiferromagnetic"}, "notes_on_the_results": {"notes": ["The remaining notes are on the crystal's structure and ground state.", "Another structure of this formula, one from OQMD in space group F-43m, lies 13 meV per atom below the crystal."]}, "run_times": {"this_property": ["Our DFT code, r²SCAN single point with Bader charges (8 atoms, 864 k-points, spin-polarised): 3.2 min on 4 vCPUs (Intel Xeon)."]}}